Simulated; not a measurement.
{"conductor": "NiSi2 (fluorite)", "space_group": "Fm-3m (225)", "shape": "a free-standing (111) film with both faces ending in Si that, as cut, lies 0.78 Å above the next layer, of Ni", "atoms_in_the_bare_cut's_repeat": "Ni2Si4", "cover_on_the_upper_face": "F", "nominal_thickness_nm_at_r²SCAN's_lattice": 0.62, "series": ["The (111) films of NiSi2 (fluorite) with both faces ending in Si that, as cut, lies 0.78 Å above the next layer, of Ni, with F on the upper face", "Covers on the 0.62 nm (111) film of NiSi2 (fluorite) with both faces ending in Si that, as cut, lies 0.78 Å above the next layer, of Ni"], "about": "The ballistic conductance counts the channels that are open along the current, with the atoms at rest. It's the most that this perfect periodic structure could pass, with ideal contacts, and isn't a resistivity: a real line conducts far less once it's longer than a mean free path, and roughness can scatter its surface's states most.", "method": "Plane-wave PAW DFT in VASP, in r²SCAN, PBEsol and RPBE, at 450 eV, with the datasets F, Si and Ni, about 13 Å of vacuum and no dipole correction. The structure is r²SCAN's, and in PBEsol and RPBE it's scaled evenly to that method's own bulk volume, without being relaxed again. The self-consistent run, which gives the work function, has a Gaussian smearing of 0.06 eV, and k-points that span 60 Å or more. In its fixed potential we took the bands and their slopes at 727 k-points in r²SCAN, on a mesh that is 4 times as fine near the Fermi level. Our own script then continued each level linearly across its cell of that mesh, found the chemical potential at 300 K, and averaged the number of open channels over the electrons' energies. The bulk's values are calculated likewise, along the same direction. The nominal thickness is that of a layer that holds the conductor's atoms at the bulk's mean volume for an atom. The adsorption energy is over the bare film and half of a molecule of F2, at 0 K and with no zero-point energy, so a negative one binds. 1 fΩ m² is 10⁻¹⁵ Ω m², and one quantum is 77.5 µS.", "structure_found_by": "It's a flat cut through the crystal. It keeps r²SCAN's bulk lattice along its plane, in the shortest repeat. PBEsol relaxed all its atoms, both as cut and from a shaken start with no symmetry. The shaken one ended no lower, to within 4 meV, so r²SCAN then relaxed the other. Longer repeats and other packings weren't searched, so it needn't be the lowest form, and a real film might reconstruct or break up. One F atom in each repeat was then set on the upper face at 6 places in turn, and the whole film was shaken and relaxed in PBEsol. Those ended up to 0.00 eV apart, and r²SCAN relaxed the lowest, in any symmetry that it nearly had and that cost it no energy. Other coverages, other orders and starts beneath the face weren't tried. The cover has one atom in each repeat of the bare film, or 8.0 per nm². It's perfectly ordered, so it changes the bands but scatters nothing. Its atoms lie 3.8 Å apart, in rows that are 3.3 Å apart and run at 60° to [10-1] and 30° to [1-21]. r²SCAN's relaxation has 0.1 eV of smearing, and k-points that span 40 Å or more. With those it also tried a start with parallel moments and one with mixed signs. No moment of 0.1 μB stayed that lowers the cell by 3 meV, so the final runs start with no spin. r²SCAN was also searched again with its final run's settings, from parallel and mixed moments, and the lowest settled state is taken if it's over 3 meV lower, in that method alone and with no further relaxation. The bare film, with which it's compared, is magnetic in r²SCAN.", "tests": "Our sums gave free electrons' exact conductance within 1% in one, two and three dimensions, but they can miscount at a node or a small gap, usually upwards, unless the mesh there is very fine. Several metals' bulk conductances are within about 1% of those that a second code, our DFT code, gave by another method, and CoSi's and CuAl2's within 3%. A finer mesh moved most tested bulks' by at most about 1%. In seven films, of Cu, Ru, Mo, NiAl, MoP, CoSi and NbAs, a cutoff of 600 eV, 5 Å more vacuum, denser k-points or a finer mesh for the bands moved r²SCAN's conductance by at most 1.1%, its excess energy by 0.4% and its work function by 0.03 eV (0.7%). ", "lab_check": "The conductance hasn't been checked against measurements. The work functions missed our check, on 24 clean faces of ten elements, in films of 1.5 nm or more, against Derry, Kern and Worth's recommended values (as arXiv:1902.07811 quotes them). On average r²SCAN's were 0.28 eV (5.9%) off, PBEsol's 0.20 eV (4.2%) and RPBE's 0.41 eV (8.7%), mostly too low, where our mark was 5%. Their changes between faces were 38 to 43% off, against a mark of 35%, though about 89% had the right sign.", "doubts": ["Some of these results are doubtful; see the notes after them."], "results": {"r²SCAN": {"ballistic_conductance_along": {"[10-1]": {"in_quanta_of_2e2_over_h_per_nm_of_width": 5.73, "per_area_of_the_cross_section_per_fOhm_m2": 0.714, "the_bulk's_per_fOhm_m2": 0.551, "over_the_bulk's": 1.3, "over_the_bare_film's": 1.29, "quanta_with_the_chemical_potential_shifted_by_eV": {"-0.2": 7.37, "-0.1": 7.36, "+0.1": 4.02, "+0.2": 3.6}, "conductivity_over_the_bulk's_if_all_states_had_one_lifetime": 1.31}, "[1-21]": {"in_quanta_of_2e2_over_h_per_nm_of_width": 5.77, "per_area_of_the_cross_section_per_fOhm_m2": 0.719, "the_bulk's_per_fOhm_m2": 0.572, "over_the_bulk's": 1.26, "over_the_bare_film's": 1.3, "quanta_with_the_chemical_potential_shifted_by_eV": {"-0.2": 7.43, "-0.1": 7.36, "+0.1": 4.07, "+0.2": 3.66}, "conductivity_over_the_bulk's_if_all_states_had_one_lifetime": 1.31}}, "density_of_states_at_the_chemical_potential_per_eV_and_atom_of_the_conductor": 0.444, "the_bulk's_density_of_states": 0.272, "mean_of_the_two_faces'_work_functions_eV": 6.15, "adsorption_energy_eV_per_atom": -4.14}, "PBEsol": {"lengths_scaled_by": 1.0016, "ballistic_conductance_along": {"[10-1]": {"in_quanta_of_2e2_over_h_per_nm_of_width": 5.74, "per_area_of_the_cross_section_per_fOhm_m2": 0.714, "the_bulk's_per_fOhm_m2": 0.584, "over_the_bulk's": 1.22, "over_the_bare_film's": 1.09, "quanta_with_the_chemical_potential_shifted_by_eV": {"-0.2": 7.36, "-0.1": 7.27, "+0.1": 4.03, "+0.2": 3.59}, "conductivity_over_the_bulk's_if_all_states_had_one_lifetime": 1.21}, "[1-21]": {"in_quanta_of_2e2_over_h_per_nm_of_width": 5.8, "per_area_of_the_cross_section_per_fOhm_m2": 0.721, "the_bulk's_per_fOhm_m2": 0.608, "over_the_bulk's": 1.19, "over_the_bare_film's": 1.09, "quanta_with_the_chemical_potential_shifted_by_eV": {"-0.2": 7.45, "-0.1": 7.29, "+0.1": 4.1, "+0.2": 3.67}, "conductivity_over_the_bulk's_if_all_states_had_one_lifetime": 1.21}}, "density_of_states_at_the_chemical_potential_per_eV_and_atom_of_the_conductor": 0.442, "the_bulk's_density_of_states": 0.29, "mean_of_the_two_faces'_work_functions_eV": 5.99, "adsorption_energy_eV_per_atom": -3.98}, "RPBE": {"lengths_scaled_by": 1.0172, "ballistic_conductance_along": {"[10-1]": {"in_quanta_of_2e2_over_h_per_nm_of_width": 5.62, "per_area_of_the_cross_section_per_fOhm_m2": 0.688, "the_bulk's_per_fOhm_m2": 0.595, "over_the_bulk's": 1.16, "over_the_bare_film's": 1.02, "quanta_with_the_chemical_potential_shifted_by_eV": {"-0.2": 7.01, "-0.1": 7.12, "+0.1": 3.93, "+0.2": 3.58}, "conductivity_over_the_bulk's_if_all_states_had_one_lifetime": 1.09}, "[1-21]": {"in_quanta_of_2e2_over_h_per_nm_of_width": 5.65, "per_area_of_the_cross_section_per_fOhm_m2": 0.693, "the_bulk's_per_fOhm_m2": 0.62, "over_the_bulk's": 1.12, "over_the_bare_film's": 1.02, "quanta_with_the_chemical_potential_shifted_by_eV": {"-0.2": 7.1, "-0.1": 7.13, "+0.1": 3.99, "+0.2": 3.64}, "conductivity_over_the_bulk's_if_all_states_had_one_lifetime": 1.09}}, "density_of_states_at_the_chemical_potential_per_eV_and_atom_of_the_conductor": 0.457, "the_bulk's_density_of_states": 0.3, "mean_of_the_two_faces'_work_functions_eV": 5.88, "adsorption_energy_eV_per_atom": -3.79}}, "agreement_on_the_conductance_per_area": {"[10-1]": {"range_across_methods_as_percent_of_their_mean": 4, "it_is": "above the bulk's in every method"}, "[1-21]": {"range_across_methods_as_percent_of_their_mean": 4, "it_is": "above the bulk's in every method"}}, "inside_the_film": {"about": "In r²SCAN. The shares of the conductance along [10-1] weigh each state by its projections on the atoms' spheres, which favour d orbitals.", "layers": 6, "spacings_of_the_top_layers_in_the_bulk_and_here_A": [[0.777, 0.937], [0.777, 0.607], [1.554, 1.666]], "the_cover": {"atoms_per_nm2": 8.0, "height_over_the_conductor's_highest_atom_A": 1.6, "bonds_within_1.25_times_its_shortest_A": {"Si": [1.6]}, "percent_of_the_conductance": 3.3}, "percent_of_the_conductance_by_layer_from_the_top": [["Si", 8.3], ["Ni", 33.2], ["Si", 7.1], ["Si", 7.8], ["Ni", 30.1], ["Si", 10.0]]}, "structure_in_r²SCAN": {"repeat_A": [[3.8064, 0.0, 0.0], [1.9032, 3.2965, 0.0]], "currents'_directions": {"[10-1]": [1.0, 0.0, 0.0], "[1-21]": [0.0, -1.0, 0.0]}, "atoms_A": [["Si", 0.096, -0.072, 7.481], ["Ni", 3.902, 2.126, 8.172], ["Si", 1.999, 1.027, 8.945], ["Si", 3.902, 2.126, 10.611], ["Ni", 1.999, 1.027, 11.219], ["Si", 0.096, -0.072, 12.156], ["F", 1.999, 3.225, 13.756]]}, "notes_on_the_results": {"doubts": ["Of the bare film. It has moments in r²SCAN, unlike the bulk in these runs. r²SCAN tends to overestimate a metal's moments, so they may be too large or spurious.", "Of the bare film. Only r²SCAN's values are of a state with spin, as the other methods' final runs have none, which is part of their spread.", "Of the bare film. ", "Of the bare film. In r²SCAN two starts ended in different states of the spins. "]}, "run_times": ["r²SCAN relaxation of a bulk crystal, in VASP, 2 runs (3 atoms): 15 to 37 s each on 16 vCPUs (Intel Xeon).", "r²SCAN bands of a bulk crystal, in VASP (3 atoms): 272 s on 32 vCPUs (AMD EPYC).", "PBEsol relaxation of a bulk crystal, in VASP, 2 runs (3 atoms): 10 to 131 s each on 16 vCPUs (AMD EPYC, Intel Xeon).", "PBEsol bands of a bulk crystal, in VASP (3 atoms): 109 s on 32 vCPUs (AMD EPYC).", "RPBE relaxation of a bulk crystal, in VASP, 2 runs (3 atoms): 12 to 18 s each on 16 vCPUs (AMD EPYC).", "RPBE bands of a bulk crystal, in VASP (3 atoms): 127 s on 32 vCPUs (AMD EPYC).", "PBEsol relaxation of a film, in VASP, 9 runs (6 to 7 atoms): 18 to 688 s each on 16 vCPUs (AMD EPYC, Intel Xeon).", "r²SCAN relaxation of a film, in VASP, 2 runs (6 to 7 atoms): 90 to 173 s each on 16 vCPUs (AMD EPYC, Intel Xeon).", "r²SCAN single point of a film, in VASP, 9 runs (6 to 7 atoms): 39 to 336 s each on 16 vCPUs (AMD EPYC, Intel Xeon).", "r²SCAN bands of a film, in VASP, 3 runs (6 to 7 atoms): 804 to 2,172 s each on 16 vCPUs (AMD EPYC, Intel Xeon).", "r²SCAN single point of a bulk crystal, in VASP (3 atoms): 130 s on 16 vCPUs (AMD EPYC).", "PBEsol bands of a film, in VASP, 2 runs (6 to 7 atoms): 396 to 407 s each on 16 vCPUs (AMD EPYC, Intel Xeon).", "PBEsol single point of a bulk crystal, in VASP (3 atoms): 58 s on 16 vCPUs (AMD EPYC).", "RPBE bands of a film, in VASP, 2 runs (6 to 7 atoms): 441 to 939 s each on 16 vCPUs (AMD EPYC).", "RPBE single point of a bulk crystal, in VASP (3 atoms): 33 s on 16 vCPUs (Intel Xeon).", "PBEsol relaxation of a film, in VASP, which ended unfinished, 3 runs (7 atoms): 800 to 859 s each on 16 vCPUs (AMD EPYC, Intel Xeon).", "r²SCAN relaxation of a molecule, in VASP, 2 runs (2 atoms): 22 to 31 s each on 16 vCPUs (AMD EPYC).", "r²SCAN single point of a molecule, in VASP (2 atoms): 42 s on 16 vCPUs (AMD EPYC).", "PBEsol single point of a film, in VASP (6 atoms): 27 s on 16 vCPUs (AMD EPYC).", "PBEsol relaxation of a molecule, in VASP, 2 runs (2 atoms): 6 to 47 s each on 16 vCPUs (AMD EPYC).", "PBEsol single point of a molecule, in VASP (2 atoms): 12 s on 16 vCPUs (AMD EPYC).", "RPBE single point of a film, in VASP (6 atoms): 30 s on 16 vCPUs (AMD EPYC).", "RPBE relaxation of a molecule, in VASP, 2 runs (2 atoms): 8 to 17 s each on 16 vCPUs (AMD EPYC).", "RPBE single point of a molecule, in VASP (2 atoms): 12 s on 16 vCPUs (AMD EPYC)."]}